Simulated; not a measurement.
{"formula": "In2UTe3", "space_group": "C2/m", "property": "plasma frequency and Fermi velocity", "method": {"name": "r²SCAN+rVV10", "program": "The DFT code and BoltzTraP2 26.3.1", "known_error": "In our tests on 28 metals, its plasma frequencies missed the measured ones by 13% in the median and were mostly too high, most of all in the magnets Fe and FeSn, at 1.7 and 2.6 times the measured."}, "notes": ["BoltzTraP2 interpolated the bands from 433 irreducible k-points. The sums over the Fermi surface are at 300 K, without spin–orbit coupling. The plasma frequency is Drude's, unscreened. All electrons are taken to have one mean free path λ, which isn't calculated. Correlations that make electrons heavier are left out.", "In reality an actinide's 5f bands are much changed by spin–orbit coupling and by correlation, which are left out, so these figures are only a rough guide wherever those bands reach the Fermi level.", "These are the figures of the magnetic order that is given, and can change much with that order.", "The remaining notes are on the crystal's structure and ground state.", "A partly filled 5f shell has several states in r²SCAN, and a calculation can end in one that is up to 0.1 eV per atom above the lowest, with another gap and another ranking of the magnetic orders. In our tests, r²SCAN's volumes for metals with moments on uranium ran from 4% too small to 7% too large.", "DFT can miss strong correlation in the 5f bands of uranium, so the real states at the Fermi level may be quite different.", "r²SCAN+rVV10 can give a metal moments that are too large, or that the real one lacks, and can choose the wrong order."], "caution": "The crystal's structure or ground state is in some doubt; see the notes after the results.", "structure": {"cell": {"a": 7.812, "b": 13.272, "c": 8.229, "beta": 107.24}, "sites": [["In", "2a", 0, 0, 0], ["In", "2d", 0, 0.5, 0.5], ["In", "4g", 0, 0.3403, 0], ["U", "4h", 0, 0.1697, 0.5], ["Te", "4i", 0.2212, 0, 0.7198], ["Te", "8j", 0.2442, 0.1768, 0.2646]], "relaxed_in": "r²SCAN+rVV10", "starting_structure": "a calculated one from the Alexandria database"}, "values": {"plasma_frequency_eV": 1.57, "rms_fermi_velocity_1e5_m_per_s": 2.8, "resistivity_times_mean_free_path_1e-16_ohm_m2": 59.1, "lowest_plasma_frequency_eV": 1.16, "highest_plasma_frequency_eV": 2.03, "resistivity_times_mean_free_path_along_best_axis_1e-16_ohm_m2": 37.2, "resistivity_times_mean_free_path_along_worst_axis_1e-16_ohm_m2": 110, "spin_polarisation_of_current_percent": -6}, "ground_state": {"method": "r²SCAN+rVV10", "program": "dft", "energy_above_hull_meV_per_atom": 94, "magnetic_order": "ferromagnetic", "kind_of_order_is_decided_in_this_method": false}, "notes_on_the_results": {"notes": ["The plasma frequency is 2.03 eV at 20° from a, 1.41 along b and 1.16 at 20° from the normal to the ab plane, with a root mean square of 1.57.", "The resistivity times λ is 37.2 × 10⁻¹⁶ Ω m² at 19° from a, 67.6 along b and 110 at 19° from the normal to the ab plane, with a harmonic mean of 59.1.", "The mean plasma frequency is 1.08 eV for the majority spin and 1.14 eV for the minority spin, which add in squares. In these sums the two spins have 0.22 and 0.19 states per eV and atom, with root-mean-square velocities of 2.61 and 3.01 × 10⁵ m/s. With one relaxation time, the current's spin polarisation is 6%, in favour of the minority spin.", "The remaining notes are on the crystal's structure and ground state.", "The ground state's moments on uranium are the spins alone, without the orbital moments that spin–orbit coupling brings. The real moments on uranium, and their order, may be quite different, and in many such metals they vanish.", "The magnetic order is undecided, since the lowest states are too close to rank with confidence."]}, "run_times": {"this_property": ["r²SCAN+rVV10 single point with band energies, 5 runs (12 atoms, 288 k-points, spin-polarised): from 86 s (bands at 63 k-points) to 6.0 min (bands at 320 k-points) on 16 vCPUs, summing to 16 min.", "BoltzTraP2, band interpolation and Boltzmann transport, 3 runs (12 atoms, 9 bands): from 6 s (159 irreducible k-points) to 7 s (63 irreducible k-points) on 4 vCPUs (Intel Xeon), summing to 19 s.", "Together these used 4.3 vCPU-hours."]}}